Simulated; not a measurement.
{"formula": "AgP3Se6", "space_group": "C2", "property": "infrared spectrum", "method": {"name": "r²SCAN+rVV10, from the harmonic vibrations at Γ and the Born charges, with the response to a field in r²SCAN", "program": "dft", "known_error": "In our tests of r²SCAN on 200 measured infrared and Raman lines of 41 crystals, half of the frequencies were within 1.6% and nine in ten within 7%, soft ones worst, but no intensity was compared with a measurement."}, "notes": ["By symmetry, the optical modes are 13A + 14B, seen in both Raman and infrared spectra.", "Only a few kinds of bond are examined in naming a mode's motion, so it may also stretch others.", "The lines are at their harmonic, transverse frequencies. Stability away from Γ wasn't calculated. Intensities are areas, averaged over directions and for a mole of the formula as it's written. A relative one has the largest as 100. Brackets give the direction of the field that is absorbed. Only the main shares of the kinetic energy are given.", "The remaining notes are on the crystal's structure and ground state.", "r²SCAN+rVV10 puts Cu's and Ag's filled d levels too high, so such a compound's gap is typically 0.6 to 1.1 eV too narrow, and can close."], "caution": "Some of these results are doubtful; see the notes after them.", "structure": {"cell": {"a": 6.254, "b": 11.385, "c": 6.98, "beta": 105.9}, "sites": [["Ag", "2a", 0, 0, 0], ["P", "2a", 0, 0.3367, 0], ["P", "4c", 0.0501, 0.6828, 0.1655], ["Se", "4c", 0.2197, 0.5225, 0.2793], ["Se", "4c", 0.2402, 0.341, 0.747], ["Se", "4c", 0.224, 0.1976, 0.2397]], "relaxed_in": "r²SCAN+rVV10", "starting_structure": "a calculated one, made by putting other elements into a structure from the Materials Project or the Crystallography Open Database and relaxing it with the learned potential PET-OMat"}, "values": {"infrared_active_lines": 27, "strongest_line_cm-1": 223, "its_intensity_km_per_mol": 900, "total_intensity_km_per_mol": 4558, "highest_polar_longitudinal_frequency_cm-1": 495, "lines": [{"frequency_cm-1": 19, "symmetry": "B (⊥ b)", "relative_intensity": 7, "raman_active": true, "kinetic_energy": "Ag 77%, Se 20%"}, {"frequency_cm-1": 32, "symmetry": "B (⊥ b)", "relative_intensity": 9, "raman_active": true, "kinetic_energy": "Se 50%, Ag 46%"}, {"frequency_cm-1": 57, "symmetry": "A (∥ b)", "relative_intensity": 18, "raman_active": true, "kinetic_energy": "Se 77%, Ag 22%"}, {"frequency_cm-1": 65, "symmetry": "A (∥ b)", "relative_intensity": 0, "raman_active": true, "kinetic_energy": "Se 53%, Ag 44%"}, {"frequency_cm-1": 69, "symmetry": "B (⊥ b)", "relative_intensity": 2, "raman_active": true, "kinetic_energy": "Se 94%"}, {"frequency_cm-1": 88, "symmetry": "B (⊥ b)", "relative_intensity": 23, "raman_active": true, "kinetic_energy": "Se 80%, P 16%"}, {"frequency_cm-1": 94, "symmetry": "A (∥ b)", "relative_intensity": 9, "raman_active": true, "kinetic_energy": "Se 88%"}, {"frequency_cm-1": 95, "symmetry": "B (⊥ b)", "relative_intensity": 8, "raman_active": true, "kinetic_energy": "Se 83%"}, {"frequency_cm-1": 98, "symmetry": "B (⊥ b)", "relative_intensity": 19, "raman_active": true, "kinetic_energy": "Se 54%, Ag 27%, P 19%"}, {"frequency_cm-1": 104, "symmetry": "A (∥ b)", "relative_intensity": 0, "raman_active": true, "kinetic_energy": "Se 93%"}, {"frequency_cm-1": 130, "symmetry": "B (⊥ b)", "relative_intensity": 4, "raman_active": true, "kinetic_energy": "Se 64%, P 36%"}, {"frequency_cm-1": 131, "symmetry": "A (∥ b)", "relative_intensity": 0, "raman_active": true, "kinetic_energy": "Se 87%"}, {"frequency_cm-1": 137, "symmetry": "A (∥ b)", "relative_intensity": 9, "raman_active": true, "kinetic_energy": "Se 85%"}, {"frequency_cm-1": 145, "symmetry": "B (⊥ b)", "relative_intensity": 9, "raman_active": true, "kinetic_energy": "Se 87%"}, {"frequency_cm-1": 146, "symmetry": "A (∥ b)", "relative_intensity": 0, "raman_active": true, "kinetic_energy": "Se 94%"}, {"frequency_cm-1": 149, "symmetry": "B (⊥ b)", "relative_intensity": 0, "raman_active": true, "kinetic_energy": "Se 90%"}, {"frequency_cm-1": 160, "symmetry": "A (∥ b)", "relative_intensity": 0, "raman_active": true, "kinetic_energy": "Se 90%"}, {"frequency_cm-1": 189, "symmetry": "B (⊥ b)", "relative_intensity": 83, "raman_active": true, "kinetic_energy": "P 65%, Se 34%"}, {"frequency_cm-1": 209, "symmetry": "A (∥ b)", "relative_intensity": 17, "raman_active": true, "kinetic_energy": "Se 88%"}, {"frequency_cm-1": 223, "symmetry": "A (∥ b)", "relative_intensity": 100, "raman_active": true, "kinetic_energy": "P 63%, Se 37%", "motion": "stretches P–Se"}, {"frequency_cm-1": 226, "symmetry": "B (⊥ b)", "relative_intensity": 28, "raman_active": true, "kinetic_energy": "P 58%, Se 42%", "motion": "stretches P–Se"}, {"frequency_cm-1": 328, "symmetry": "B (⊥ b)", "relative_intensity": 11, "raman_active": true, "kinetic_energy": "P 73%, Se 27%", "motion": "stretches P–Se"}, {"frequency_cm-1": 404, "symmetry": "B (⊥ b)", "relative_intensity": 57, "raman_active": true, "kinetic_energy": "P 83%, Se 17%", "motion": "stretches P–Se"}, {"frequency_cm-1": 413, "symmetry": "A (∥ b)", "relative_intensity": 0, "raman_active": true, "kinetic_energy": "P 85%", "motion": "stretches P–Se"}, {"frequency_cm-1": 439, "symmetry": "A (∥ b)", "relative_intensity": 54, "raman_active": true, "kinetic_energy": "P 84%, Se 16%", "motion": "stretches P–Se"}, {"frequency_cm-1": 447, "symmetry": "B (⊥ b)", "relative_intensity": 2, "raman_active": true, "kinetic_energy": "P 83%, Se 17%", "motion": "stretches P–Se"}, {"frequency_cm-1": 487, "symmetry": "A (∥ b)", "relative_intensity": 34, "raman_active": true, "kinetic_energy": "P 93%", "motion": "stretches P–P and P–Se"}]}, "ground_state": {"method": "r²SCAN+rVV10", "program": "dft", "energy_above_hull_meV_per_atom": 13, "magnetic_order": "none"}, "notes_on_the_results": {"notes": ["The second strongest line, at 189 cm⁻¹, is 83% as strong as the strongest, so a small error could make them change places.", "The Born charges, as means over directions and each element's atoms, are 1.43 for Ag, 2.84 for P and −1.66 for Se. A line's dipole needn't follow from the mean Born charges, since their principal values run from 0.59 to 1.85 for Ag, from −0.09 to 5.25 for P and from −3.55 to −0.07 for Se.", "The lowest vibration at Γ, at 19 cm⁻¹, is too near zero to tell whether the crystal would distort.", "The remaining notes are on the crystal's structure and ground state.", "The crystal's relaxation moved far from the starting structure."]}, "run_times": {"this_property": ["r²SCAN+rVV10 finite-difference Γ-point phonons with their ground state, 2 runs (10 atoms): 3.0 min (100 k-points) and 8.5 min (448 k-points) on 16 vCPUs (AMD EPYC).", "r²SCAN DFPT permittivity and Born charges with their ground state (10 atoms, 100 k-points, further k-points of its own for the field's response): 56 s on 16 vCPUs (Intel Xeon).", "Together these used 3.3 vCPU-hours."]}}